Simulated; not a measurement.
{"material": "amorphous SiO₂/largely crystalline HfO₂ with an oxide layer of 75% Sc and 25% Ti", "family": "dipole layers between amorphous silica and largely crystalline hafnia", "design": {"dopant": "Ti", "codopant": "Sc", "share": 75}, "added_cations_1e14_per_cm2": {"Sc": 5.44, "Ti": 1.81}, "method": "Learned potentials made this structure. NEP89 quenched the two films, and PET-MAD relaxed them, and then, with every mass set to 25 u, melted the middle of the stack at 5000 K, held it at 3200 K for 4.5 ps, cooled it to 1400 K in 9 ps and then to 100 K, and relaxed it. r²SCAN at 500 eV (PAW, Γ point, dipole correction) then relaxed it for up to 12 steps, towards 0.12 eV/Å. Atoms tagged 0 stayed where the potentials put them, and those tagged 2 moved as one body. The undoped stacks' and crystalline oxides' values were calculated beforehand in the DFT code, with the same PAW files. A threshold shift is the vacuum step of a blank, which is the same stack with a layer of HfO₂, less this stack's.", "check_against_measurements": "This method missed its check: for six elements, differences between mean shifts were 0.32 V off, where 0.25 was allowed and predicting no change gives 0.44. That supports a large change's direction, and not its size. The other quantities are unchecked. Measured with Sc alone, in other stacks: −0.05 V for a whole film of its oxide, with fixed charge taken out (Adachi et al., ECS Transactions 11(4), 157, 2007). Measured with Ti alone, in other stacks: about +0.25 V for 1 nm of its oxide (Maeng et al., Applied Physics Letters 96, 082905, 2010).", "limits": "There is no silicon channel, gate metal or fixed charge, and the layer was put at the interface by hand. The potentials have no explicit long-range electrostatics. PET-MAD's energies favour large dipoles more than r²SCAN's do, so it probably exaggerates differences between layers. The slab's free faces can set its gap. The melt's height is fixed by an assumed volume for each oxide, which the added thickness mostly repeats.", "note": "This is one small glass. Its step scatters from glass to glass by 0.6 to 1.2 V, depending on the layer, so only the mean of many is a prediction. A state's shares are as the DFT code divides it among the atoms, and another division would give other shares.", "zero_of_the_shifts": "The blank only adds HfO₂ to HfO₂, which should shift nothing, yet its vacuum step lies 0.26 ± 0.05 V from that of the stack with no layer, for an unknown cause. So the zero of these shifts is unsure by about that much, and those from the blank were mostly more negative than the measured ones. This layer's mean shift is negative from the blank and positive from the stack with no layer, so the calculation doesn't show which way it moves a threshold.", "threshold_shift_of_all_cells_V": {"mean": -0.134, "standard_error": 0.06, "cells": 128, "mean_from_the_stack_with_no_layer": 0.131}, "r2SCAN": {"vacuum_step_hafnia_less_silica_eV": -1.398, "slab_gap_eV": 3.44, "highest_filled_state_shares": {"Si": 0.0, "O": 0.95, "Hf": 0.05, "Sc": 0.0, "Ti": 0.0}, "lowest_empty_state_shares": {"Si": 0.01, "O": 0.2, "Hf": 0.0, "Sc": 0.03, "Ti": 0.75}, "threshold_shift_V": -0.081, "largest_force_left_eV_per_angstrom": 0.11, "dopants": {"Sc": {"effective_coordination_number": 4.84, "oxygen_bond_angstrom": 2.071, "share_of_its_oxygens_on_Si": 0.38, "share_of_its_oxygens_on_Hf": 0.58}, "Ti": {"effective_coordination_number": 4.05, "oxygen_bond_angstrom": 1.842, "share_of_its_oxygens_on_Si": 0.62, "share_of_its_oxygens_on_Hf": 0.12}}, "Si_O_Si_bridges": 42, "oxygens_on_one_Si": 12, "O_O_bonds": 0}, "structure_from_the_learned_potentials": {"cell_angstrom": [10.5, 10.5, 29.0], "elements": "Si O Si O O O O O O Si O O Si O O O Si O O O Si O O O Si O O O O O Si O Si Si Si Si Si Si O O O O O Si Si O O O Si O O Si O Si Si O O Si O Si O O O O Si O O O O O Si O O Hf O O O O O O O O Hf Hf O Hf O O Hf O O O O O O O O O Hf Hf Hf Hf Hf Hf Hf O Hf O O O O O Hf Hf Hf Hf O O O Hf O O O Hf O O O Hf O O O O O Hf Hf O O O O Hf O Hf O O O Sc O Sc Sc O O O Sc Sc Ti Sc O O O O Ti O O O O", "tags": "001010011000010001111111000001010000111000110110110101100110010001101110211221221112112121212112221212111221111211212211222211222212122112121221111111111111111111111", "positions_angstrom": [[4.132, 8.754, 6.069], [2.688, 8.373, 5.367], [9.47, 0.016, 12.491], [7.721, 10.191, 6.43], [9.51, 9.365, 11.381], [3.812, 10.216, 6.676], [1.936, 1.716, 6.187], [4.134, 2.689, 10.383], [4.072, 8.446, 12.369], [5.612, 3.394, 6.781], [0.353, 2.418, 8.277], [10.269, 0.332, 6.783], [8.254, 7.881, 8.604], [9.534, 2.945, 10.411], [8.756, 3.938, 8.039], [3.432, 5.638, 8.487], [9.342, 2.672, 8.87], [1.854, 1.179, 13.709], [2.67, 9.307, 14.414], [6.607, 2.01, 10.791], [3.164, 9.138, 11.223], [5.897, 4.417, 11.158], [7.981, 0.6, 12.791], [1.454, 6.111, 10.043], [0.407, 1.832, 6.739], [3.043, 1.366, 8.456], [9.001, 9.326, 8.587], [4.945, 4.82, 6.357], [0.233, 7.231, 5.688], [0.6, 8.557, 16.266], [9.237, 6.753, 6.127], [3.154, 8.068, 10.015], [8.638, 3.799, 6.412], [2.546, 6.866, 9.112], [3.883, 5.871, 6.932], [1.753, 7.31, 6.214], [1.585, 10.104, 13.506], [6.799, 1.695, 12.397], [3.647, 0.08, 10.657], [9.83, 2.774, 5.911], [2.514, 5.866, 6.037], [5.71, 3.415, 8.385], [10.209, 2.88, 14.472], [1.156, 2.222, 14.783], [7.04, 8.724, 6.211], [8.576, 5.099, 15.938], [10.399, 9.989, 13.846], [8.46, 1.379, 8.392], [5.632, 3.184, 10.082], [10.308, 1.3, 12.103], [4.424, 7.41, 6.957], [8.779, 7.893, 11.565], [5.634, 8.903, 5.406], [6.084, 4.462, 12.824], [0.367, 2.548, 11.285], [9.16, 6.843, 7.75], [8.917, 5.226, 5.699], [3.115, 1.494, 10.046], [8.086, 7.462, 10.143], [3.354, 1.25, 6.888], [6.888, 8.104, 7.732], [9.879, 6.756, 11.956], [7.098, 3.296, 6.115], [4.581, 2.198, 6.376], [8.854, 0.055, 7.542], [0.844, 1.244, 16.086], [5.582, 1.126, 13.257], [1.863, 7.658, 7.834], [7.769, 8.188, 12.751], [1.754, 9.509, 11.999], [3.968, 8.381, 13.99], [8.114, 7.74, 5.464], [9.176, 1.533, 23.579], [9.753, 10.11, 16.109], [8.091, 5.059, 19.825], [6.367, 1.53, 23.629], [9.177, 5.035, 23.576], [5.357, 8.699, 19.233], [1.437, 3.281, 21.817], [3.932, 8.531, 23.58], [2.829, 8.548, 19.979], [0.097, 4.688, 19.285], [1.546, 8.544, 18.121], [10.471, 10.28, 23.206], [8.202, 1.104, 15.63], [6.855, 1.286, 17.701], [3.927, 1.538, 23.575], [7.928, 3.179, 17.798], [7.804, 1.532, 22.106], [0.589, 6.636, 17.927], [3.968, 6.78, 21.62], [2.296, 3.386, 14.774], [9.182, 8.533, 23.579], [0.684, 3.925, 12.027], [5.764, 4.593, 16.398], [3.924, 5.035, 23.58], [6.366, 5.031, 23.63], [3.962, 3.288, 21.62], [7.274, 5.192, 17.549], [5.221, 6.782, 23.206], [6.96, 8.485, 17.994], [2.555, 5.033, 22.104], [9.15, 3.211, 19.534], [9.662, 6.592, 19.546], [4.208, 6.974, 19.599], [6.687, 3.282, 21.816], [10.474, 6.782, 23.201], [2.004, 3.18, 17.721], [3.213, 4.978, 16.364], [8.033, 1.428, 19.901], [10.495, 1.709, 19.408], [9.213, 3.28, 21.622], [1.937, 5.073, 18.15], [1.604, 1.366, 18.227], [7.804, 5.032, 22.105], [4.097, 10.382, 19.508], [9.216, 10.28, 21.622], [1.117, 5.032, 23.627], [5.695, 6.137, 18.583], [9.431, 10.216, 19.577], [1.116, 1.531, 23.633], [6.373, 8.533, 23.631], [6.69, 10.281, 21.814], [5.216, 3.282, 23.204], [2.864, 10.2, 17.888], [8.622, 8.483, 15.533], [6.692, 6.783, 21.819], [5.224, 10.28, 23.204], [1.44, 10.282, 21.817], [3.966, 10.278, 21.623], [8.513, 6.916, 17.925], [9.216, 6.783, 21.619], [5.418, 1.219, 18.973], [2.559, 8.533, 22.106], [2.553, 1.532, 22.106], [2.674, 1.296, 19.956], [2.888, 5.328, 19.846], [1.443, 6.784, 21.812], [8.046, 8.599, 19.922], [10.467, 3.28, 23.206], [0.132, 8.438, 19.658], [7.808, 8.532, 22.107], [1.123, 8.53, 23.629], [3.155, 7.106, 17.833], [8.349, 10.154, 17.845], [7.046, 7.487, 14.391], [6.725, 5.773, 13.446], [8.457, 3.204, 15.082], [9.861, 6.88, 16.18], [4.765, 4.055, 13.676], [3.755, 6.936, 14.74], [6.485, 7.175, 16.441], [6.272, 0.262, 14.945], [4.638, 6.372, 16.548], [2.327, 5.368, 14.617], [4.436, 3.365, 15.484], [1.679, 1.948, 10.586], [5.438, 8.885, 14.485], [7.229, 3.174, 13.136], [6.146, 9.977, 16.895], [0.857, 5.721, 11.7], [5.675, 1.884, 16.081], [0.812, 5.808, 15.265], [0.278, 10.243, 17.988], [2.122, 6.053, 12.887]]}, "structure_after_r2SCAN": {"cell_angstrom": [10.5, 10.5, 29.0], "elements": "Si O Si O O O O O O Si O O Si O O O Si O O O Si O O O Si O O O O O Si O Si Si Si Si Si Si O O O O O Si Si O O O Si O O Si O Si Si O O Si O Si O O O O Si O O O O O Si O O Hf O O O O O O O O Hf Hf O Hf O O Hf O O O O O O O O O Hf Hf Hf Hf Hf Hf Hf O Hf O O O O O Hf Hf Hf Hf O O O Hf O O O Hf O O O Hf O O O O O Hf Hf O O O O Hf O Hf O O O Sc O Sc Sc O O O Sc Sc Ti Sc O O O O Ti O O O O", "tags": "001010011000010001111111000001010000111000110110110101100110010001101110211221221112112121212112221212111221111211212211222211222212122112121221111111111111111111111", "positions_angstrom": [[4.132, 8.754, 6.069], [2.688, 8.373, 5.367], [9.442, 0.008, 12.423], [7.721, 10.191, 6.43], [9.537, 9.398, 11.269], [3.812, 10.216, 6.676], [1.936, 1.716, 6.187], [4.12, 2.718, 10.38], [4.168, 8.406, 12.257], [5.612, 3.394, 6.781], [0.353, 2.418, 8.277], [10.269, 0.332, 6.783], [8.254, 7.881, 8.604], [9.54, 2.985, 10.398], [8.756, 3.938, 8.039], [3.432, 5.638, 8.487], [9.342, 2.672, 8.87], [1.908, 1.065, 13.464], [2.733, 9.209, 14.268], [6.567, 1.982, 10.746], [3.239, 9.109, 11.134], [5.98, 4.453, 11.005], [7.93, 0.584, 12.734], [1.446, 6.166, 10.065], [0.407, 1.832, 6.739], [3.043, 1.366, 8.456], [9.001, 9.326, 8.587], [4.945, 4.82, 6.357], [0.233, 7.231, 5.688], [0.763, 8.4, 16.027], [9.237, 6.753, 6.127], [3.262, 8.062, 9.916], [8.638, 3.799, 6.412], [2.546, 6.866, 9.112], [3.883, 5.871, 6.932], [1.753, 7.31, 6.214], [1.632, 9.986, 13.349], [6.786, 1.733, 12.352], [3.674, 0.094, 10.646], [9.83, 2.774, 5.911], [2.514, 5.866, 6.037], [5.71, 3.415, 8.385], [10.372, 2.83, 14.443], [1.304, 2.095, 14.611], [7.04, 8.724, 6.211], [8.812, 5.044, 15.731], [10.442, 9.908, 13.702], [8.46, 1.379, 8.392], [5.624, 3.18, 10.037], [10.228, 1.338, 12.088], [4.424, 7.41, 6.957], [8.797, 7.943, 11.529], [5.634, 8.903, 5.406], [6.177, 4.531, 12.654], [0.361, 2.554, 11.271], [9.16, 6.843, 7.75], [8.917, 5.226, 5.699], [3.115, 1.506, 10.046], [8.089, 7.452, 10.14], [3.354, 1.25, 6.888], [6.888, 8.104, 7.732], [9.852, 6.79, 11.998], [7.098, 3.296, 6.115], [4.581, 2.198, 6.376], [8.854, 0.055, 7.542], [1.036, 1.037, 15.85], [5.576, 1.263, 13.299], [1.863, 7.658, 7.834], [7.814, 8.358, 12.707], [1.784, 9.361, 11.861], [4.053, 8.3, 13.875], [8.114, 7.74, 5.464], [9.326, 1.363, 23.299], [9.918, 9.976, 15.918], [8.245, 4.884, 19.56], [6.517, 1.36, 23.349], [9.327, 4.865, 23.296], [5.518, 8.437, 18.929], [1.587, 3.112, 21.537], [4.082, 8.361, 23.3], [2.994, 8.355, 19.694], [0.244, 4.556, 19.017], [1.74, 8.395, 17.88], [10.621, 10.11, 22.926], [8.384, 0.957, 15.466], [7.086, 1.146, 17.565], [4.077, 1.368, 23.295], [8.192, 3.044, 17.468], [7.954, 1.362, 21.826], [0.749, 6.542, 17.76], [4.118, 6.611, 21.34], [2.504, 3.204, 14.533], [9.333, 8.363, 23.299], [0.704, 3.934, 12.004], [6.134, 4.423, 15.968], [4.074, 4.865, 23.3], [6.516, 4.861, 23.35], [4.112, 3.118, 21.34], [7.447, 5.062, 17.335], [5.371, 6.612, 22.926], [7.181, 8.373, 17.766], [2.706, 4.863, 21.824], [9.368, 3.076, 19.262], [9.846, 6.448, 19.315], [4.337, 6.727, 19.303], [6.837, 3.112, 21.536], [10.624, 6.612, 22.921], [1.959, 3.038, 17.401], [3.578, 4.654, 16.167], [8.201, 1.312, 19.609], [10.68, 1.539, 19.181], [9.363, 3.111, 21.342], [2.069, 4.94, 17.753], [1.791, 1.217, 17.979], [7.954, 4.862, 21.825], [4.284, 10.167, 19.234], [9.366, 10.11, 21.342], [1.267, 4.862, 23.347], [5.746, 5.74, 18.309], [9.659, 10.069, 19.34], [1.267, 1.361, 23.353], [6.523, 8.363, 23.351], [6.84, 10.111, 21.534], [5.366, 3.112, 22.924], [3.078, 10.036, 17.61], [8.757, 8.345, 15.409], [6.842, 6.613, 21.539], [5.374, 10.11, 22.924], [1.59, 10.112, 21.537], [4.117, 10.109, 21.343], [8.69, 6.77, 17.713], [9.367, 6.613, 21.339], [5.626, 1.002, 18.806], [2.709, 8.363, 21.826], [2.703, 1.362, 21.826], [2.873, 1.117, 19.675], [2.971, 5.16, 19.517], [1.593, 6.614, 21.532], [8.209, 8.454, 19.669], [10.617, 3.111, 22.926], [0.305, 8.31, 19.443], [7.958, 8.362, 21.827], [1.274, 8.36, 23.349], [3.319, 6.912, 17.515], [8.57, 10.017, 17.64], [7.169, 7.452, 14.286], [6.876, 5.831, 13.219], [8.594, 3.124, 15.049], [10.065, 6.721, 15.998], [4.797, 4.205, 13.44], [3.892, 6.82, 14.573], [6.647, 7.016, 16.301], [6.449, 0.176, 14.802], [4.844, 6.154, 16.29], [2.568, 5.158, 14.467], [4.746, 3.175, 15.154], [1.662, 1.92, 10.585], [5.509, 8.819, 14.388], [7.259, 3.212, 13.028], [6.364, 9.868, 16.704], [0.825, 5.738, 11.702], [5.89, 1.759, 15.984], [1.196, 5.518, 15.464], [0.504, 10.088, 17.765], [2.074, 6.054, 12.905]]}, "run_times": ["melt and quench of 2 cells with the learned potential PET-MAD, 64 runs (165 atoms): 2,443 to 5,454 s each on 4 vCPUs (AMD EPYC, Intel Xeon).", "r²SCAN relaxation, 128 runs (165 atoms): 82 to 1,142 s each on 16 vCPUs (AMD EPYC, Intel Xeon).", "HSE06 single point, 4 runs (165 atoms): 401 to 666 s each on 16 vCPUs (AMD EPYC)."]}